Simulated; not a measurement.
{"formula": "ZrFeAl", "space_group": "Imma", "property": "Bader charges", "method": {"name": "r²SCAN, with Bader's analysis of the density", "program": "our DFT code", "known_error": "In our tests on over 100 crystals, our DFT code's and VASP's mean charges of an element differed by 0.01 e in the median, and by about 0.3 e at most, in perchlorates, where our DFT code's match a calculation with all the electrons."}, "notes": ["A Bader charge is not an oxidation state: in a salt it's usually smaller, and in an alloy it also counts how the atoms share the space.", "Our own script averages the atoms' charges, and gives any maximum of the density on a bond between two like atoms of a non-metal or metalloid to those atoms.", "Electrons between the atoms, as in an electride, count as an atom's unless the density has a maximum there.", "The remaining notes are on the crystal's structure and ground state.", "r²SCAN puts the magnetic metals Cr, Fe and Co too low in energy beside many of their compounds, so one that has been made can seem unstable, most of all where that element is among its competing phases.", "r²SCAN can give a metal moments that are too large, or that the real one lacks, and can choose the wrong order."], "values": {"mean_charges_e": {"Zr": 1.19, "Fe": -1.32, "Al": 0.13}, "mean_basin_volumes_Å3": {"Zr": 15.8, "Fe": 18.8, "Al": 14.0}}, "structure": {"cell": {"a": 5.134, "b": 5.242, "c": 7.215}, "sites": [["Zr", "4e", 0, 0.25, 0.6203], ["Fe", "4c", 0.25, 0.25, 0.25], ["Al", "4a", 0, 0, 0]], "relaxed_in": "r²SCAN", "starting_structure": "a calculated one from the Alexandria database"}, "ground_state": {"method": "r²SCAN", "program": "our DFT code", "energy_above_hull_meV_per_atom": 6, "magnetic_order": "ferrimagnetic"}, "run_times": {"this_property": ["Our DFT code, r²SCAN single point with Bader charges (6 atoms, 1,024 k-points, spin-polarised): 25 s on 16 vCPUs (AMD EPYC)."]}}